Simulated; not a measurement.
{"formula": "Mn3PdPt4", "space_group": "Cmmm", "property": "relaxed structure and formation energy", "method": {"name": "r²SCAN", "program": "our DFT code", "known_error": "On magnetic metals in our tests, it missed measured formation enthalpies by 0.08 eV per atom and volumes by 2% on average. Its competing phases and elements may have used any of our builds. Put on one zero, their energies agreed within 0.13 meV per atom in nine of ten, but about one magnetic run in fifty ended in another state."}, "notes": ["A learned potential took the relaxation's first steps, and DFT finished it. No distortion of lower symmetry was looked for, except any that an order of spins or orbitals brings, so the crystal may be unstable against one.", "The values with spin–orbit coupling rest on a further run, with no atom moved and the spins started along c. All the others leave it out. In our tests on six compounds, our DFT code and VASP differed by 0.01 eV per atom on average in the coupling's effect on the formation energy.", "The hull is built from a list of measured and predicted phases of these elements, in the same method. Most of those were relaxed by a learned potential and then loosely by DFT, which in a few left the potential's cell as it was.", "In our tests the cohesive energies of 22 transition metals missed by 0.4 eV per atom on average, and a compound carries its elements' errors in proportion.", "The states at the Fermi level are averaged over about 0.1 eV.", "A label such as Mn1 counts that element's sites, in the structure's order.", "The formation energy is relative to antiferromagnetic δ-Mn (lower in r²SCAN than its usual form), fcc Pd (ferromagnetic in r²SCAN, unlike the real metal; the moments lower that metal by about 10 meV per Pd atom) and fcc Pt.", "Our list of phases has no other structure of this formula, so none was compared.", "r²SCAN can give a metal moments that are too large, or that the real one lacks, and can choose the wrong order.", "r²SCAN's large moments on Mn made several metals' volumes over 5% too large in our tests."], "structure": {"cell": {"a": 7.631, "b": 7.876, "c": 3.941}, "sites": [["Mn", "2a", 0, 0, 0], ["Mn", "4j", 0, 0.261, 0.5], ["Pd", "2b", 0.5, 0, 0], ["Pt", "4e", 0.25, 0.25, 0], ["Pt", "4h", 0.2371, 0, 0.5]], "relaxed_in": "r²SCAN", "before_relaxation": {"source": "a calculated one from the Open Quantum Materials Database", "space_group": "Cmmm", "cell": {"a": 7.395, "b": 8.084, "c": 4.027}, "sites": [["Mn", "2a", 0, 0, 0], ["Mn", "4j", 0, 0.2715, 0.5], ["Pd", "2b", 0.5, 0, 0], ["Pt", "4e", 0.25, 0.25, 0], ["Pt", "4h", 0.2265, 0, 0.5]]}}, "values": {"formation_energy_eV_per_atom": -0.626, "energy_above_hull_meV_per_atom": 0, "cohesive_energy_eV_per_atom": 5.19, "band_gap_eV": 0.0, "states_at_fermi_level_per_eV_per_atom": 0.46, "unenhanced_sommerfeld_coefficient_mJ_per_K2_per_mol_of_atoms": 1.08, "density_g_per_cm3": 14.74, "volume_Å3_per_atom": 14.8, "magnetic_order": "ferrimagnetic", "kind_of_order_is_decided_in_this_method": true, "net_moment_μB_per_formula_unit": 4.23, "formation_energy_with_spin_orbit_eV_per_atom": -0.605, "band_gap_with_spin_orbit_eV": 0.0, "states_at_fermi_level_with_spin_orbit_per_eV_per_atom": 0.48, "dimensions_of_bonding": 3, "is_polar": false, "nearest_neighbours_Å": {"Mn–Pt": 2.68, "Mn–Pd": 2.72}, "neighbours": {"Mn1": "8 Pt (4 at 2.68 and 4 at 2.74 Å) and 4 Mn at 2.85 Å [cuboctahedron]", "Mn2": "2 Pd at 2.72 Å, 8 Pt (6 at 2.74 and 2 at 2.75 Å) and 2 Mn at 2.85 Å [cuboctahedron]", "Pd": "4 Mn at 2.72 Å and 8 Pt (4 at 2.74 and 4 at 2.81 Å) [cuboctahedron]", "Pt1": "6 Mn at 2.74 Å, 2 Pd at 2.74 Å and 4 Pt at 2.79 Å [cuboctahedron]", "Pt2": "6 Mn (2 at 2.68, 2 at 2.74 and 2 at 2.75 Å), 4 Pt at 2.79 Å and 2 Pd at 2.81 Å [cuboctahedron]"}, "shortest_distances_of_other_pairs_Å": {"Pd–Pd": 3.94}, "lowest_mixture_of_other_formulas": [{"formula": "Mn3Pt5", "space_group": "Cmmm", "share_of_atoms": 0.5, "formation_energy_eV_per_atom": -0.642, "structure_is_by_analogy": true}, {"formula": "MnPdPt", "space_group": "P4/mmm", "share_of_atoms": 0.375, "formation_energy_eV_per_atom": -0.532, "structure_is_from": "our own calculations"}, {"formula": "MnPt", "space_group": "P4/mmm", "share_of_atoms": 0.125, "formation_energy_eV_per_atom": -0.76, "structure_is_from": "the Materials Project"}], "energy_above_that_mixture_meV_per_atom": -10}, "run_times": {"relaxation_and_ground_state": ["The learned potential PET-OMat, first guess at the structure, which DFT may not use (8 atoms): 8 s on 4 vCPUs (AMD EPYC).", "Our DFT code, r²SCAN single point, 6 runs (8 atoms, spin-polarised): from 12 s (72 k-points) to 29 s (360 k-points, light settings) on 4 vCPUs (AMD EPYC), summing to 2.0 min.", "Our DFT code, r²SCAN single point, 12 runs (spin-polarised): from 10 s (16 atoms, 180 k-points, light settings) to 27 s (16 atoms, 192 k-points, light settings) on 16 vCPUs (AMD EPYC), summing to 3.8 min.", "Our DFT code, r²SCAN relaxation, 3 runs (8 atoms, spin-polarised): from 10 s (300 k-points, 6 steps) to 28 s (792 k-points, 6 steps) on 16 vCPUs (AMD EPYC), summing to 50 s.", "Our DFT code, r²SCAN single point with band energies (8 atoms, 800 k-points, bands at 283 k-points, spin-polarised): 24 s on 16 vCPUs (AMD EPYC).", "Our DFT code, r²SCAN single point with density of states (8 atoms, 192 k-points, 1,536-point k-mesh for the density of states, spin-polarised): 19 s on 16 vCPUs (AMD EPYC).", "Our DFT code, r²SCAN+SOC single point with density of states (8 atoms, 192 k-points, 1,536-point k-mesh for the density of states): 45 s on 16 vCPUs (AMD EPYC).", "Together these used 1.8 vCPU-hours."]}}